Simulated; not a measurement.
{"formula": "La10In3As3", "space_group": "P-62m", "property": "electric field gradients and quadrupole couplings", "method": {"name": "r²SCAN", "program": "dft", "known_error": "In our tests on 74 crystals, none a known magnet or with a U, 83 quadrupole couplings lay typically 10% from the measured ones, but small ones can be far off, and in four salts with nearly degenerate d orbitals Fe's Mössbauer splittings were mostly 1.6 to 3 times too large."}, "notes": ["The gradients are for atoms at rest. Vzz is the tensor's principal value of largest size. A coupling is the size of eQVzz/h, for the isotope's tabulated quadrupole moment Q (Stone, IAEA, INDC(NDS)-0833, 2021). A site's number counts its element's sites in the structure's order.", "Spin–orbit coupling is left out, which can move the gradients at and beside In. In our tests it moved some heavy elements' by next to nothing, and Bi's in Bi₂Se₃ by over half.", "At La1, La2, La3 and In, a coarser mesh of k-points may change the gradient by up to a quarter, or by 0.04 × 10²¹ V/m² where it is small.", "The gradients are those of the magnetic state, whose order, uneven filling of the orbitals or slight distortion can give a site a gradient or an asymmetry that the structure's symmetry forbids. Where it makes a site's atoms differ, the largest is given. An NQR line leaves out the hyperfine field of that order, which would split it."], "caution": "Some of these results are doubtful; see the notes after them.", "structure": {"cell": {"a": 9.268, "c": 6.846}, "sites": [["La", "3f", 0.2498, 0, 0], ["La", "3g", 0.7546, 0, 0.5], ["La", "4h", "1/3", "2/3", 0.2748], ["In", "3f", 0.6058, 0, 0], ["As", "3g", 0.3784, 0, 0.5]], "relaxed_in": "r²SCAN", "starting_structure": "a guess, made by putting other elements into a known structure and scaling its cell"}, "values": {"sites": {"La1": {"Vzz_1e21_V_per_m2": -10.1, "asymmetry": 0.0, "isotope": "139La", "quadrupole_coupling_size_MHz": 50.2, "highest_NQR_line_MHz": 10.8}, "La2": {"Vzz_1e21_V_per_m2": -9.38, "asymmetry": 0.91, "isotope": "139La", "quadrupole_coupling_size_MHz": 46.7, "highest_NQR_line_MHz": 9.12}, "La3": {"Vzz_1e21_V_per_m2": 9.99, "asymmetry": 0.0, "isotope": "139La", "quadrupole_coupling_size_MHz": 49.7, "highest_NQR_line_MHz": 10.7}, "In": {"Vzz_1e21_V_per_m2": 3.99, "asymmetry": 0.04, "isotope": "115In", "quadrupole_coupling_size_MHz": 74.4, "highest_NQR_line_MHz": 12.4}, "As": {"Vzz_1e21_V_per_m2": 5.56, "asymmetry": 0.79, "Vzz_axis": "along c", "isotope": "75As", "quadrupole_coupling_size_MHz": 41.8, "highest_NQR_line_MHz": 23.0}}}, "ground_state": {"method": "r²SCAN", "program": "dft", "energy_above_hull_meV_per_atom": 108, "magnetic_order": "ferromagnetic", "kind_of_order_is_decided_in_this_method": false}, "notes_on_the_results": {"notes": ["By Löwdin's projections, As's p orbital along the axis of Vzz holds 1.27 electrons, and the two across it 1.28 each on average. These counts move charge from anions to cations, so they compare only between sites with like neighbours, and to about 0.03 electron. In our tests an imbalance of under 0.2 electron followed the gradient poorly.", "Where the asymmetry is near 1, Vzz's sign and axis say little.", "The remaining notes are on the crystal's structure and ground state.", "The magnetic order is undecided, since a rougher run with opposed spins, which are slight within the atomic spheres, ended near or below parallel spins and wasn't followed up. DFT often gives a metal weak moments that the real one lacks, so this one's may not be real."]}, "run_times": {"this_property": ["r²SCAN single point with electric field gradients, 2 runs (16 atoms, spin-polarised): 2.4 min (216 k-points) and 4.1 min (490 k-points) on 16 vCPUs (Intel Xeon).", "r²SCAN single point (16 atoms, 216 k-points, spin-polarised): 3.2 min on 16 vCPUs (Intel Xeon).", "Together these used 2.6 vCPU-hours."]}}